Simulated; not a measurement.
{"formula": "BaZrO3", "space_group": "Pm-3m", "property": "relaxed structure and ground state", "method": {"name": "r²SCAN0", "program": "dft", "in_general": "The crystal is relaxed with density functional theory in a plane-wave PAW code, using r²SCAN0, a hybrid of r²SCAN with a quarter of exact exchange, with spin. DFT starts from a learned potential's guess (PET-MAD or PET-OMat) where that lies near the starting structure, and from the starting structure too where the guess goes far. A few collinear magnetic orders are tried wherever a moment survives, and the relaxation keeps the starting symmetry unless such an order lowers it. All this is at 0 K, for perfectly ordered crystals, without zero-point energy, spin–orbit coupling, a Hubbard U or long-range dispersion forces. Here r²SCAN relaxes each crystal first and searches its magnetic orders. r²SCAN0 then relaxes it again on a coarser k-mesh, and its energy is corrected to the usual mesh by the change that r²SCAN shows between the two. In HSE06, where we tested it, that leaves an error of about 2 meV per atom in an insulator, and up to 20 in a metal. Where both functionals give a crystal no moments and a gap of over 0.15 eV, and r²SCAN shows that the coarser mesh displaces its structure, that is corrected in the same way."}, "values": {"volume_Å3_per_atom": 14.64, "density_g_per_cm3": 6.27, "formation_energy_eV_per_atom": -3.656, "band_gap_eV": 5.88, "least_direct_gap_eV": 6.14, "magnetic_order": "none"}, "structure": {"cell": {"a": 4.184}, "sites": [["Ba", "1a", 0, 0, 0], ["Zr", "1b", 0.5, 0.5, 0.5], ["O", "3c", 0, 0.5, 0.5]], "relaxed_in": "r²SCAN0", "starting_structure": "a measured one from the Crystallography Open Database", "before_relaxation": {"space_group": "Pm-3m", "cell": {"a": 4.191}, "sites": [["Ba", "1a", 0, 0, 0], ["Zr", "1b", 0.5, 0.5, 0.5], ["O", "3c", 0, 0.5, 0.5]]}}, "measured": ["Measured at an unlisted temperature: a = 4.191 Å (Levin et al., Journal of Solid State Chemistry 175, 170, 2003; COD 1532743). The relaxed volume is 0.5% smaller."], "notes_on_the_results": {"notes": ["Relaxed BaZrO₃: space group Pm-3m, 5 atoms in the primitive cell, 14.64 Å³ per atom, 6.27 g/cm³", "Neighbours: Ba has 12 O at 2.96 Å [BaO₁₂ cuboctahedron]. Zr has 6 O at 2.09 Å [ZrO₆ octahedron]. O has 2 Zr at 2.09 Å (180° apart) and 4 Ba at 2.96 Å. The shortest Ba–Zr distance is 3.62 Å.", "Formation energy: −3.656 eV per atom, from bcc Ba (space group Im-3m), ω-Zr (space group P6/mmm; r²SCAN0 puts this form 18 meV per atom lower than hcp Zr) and O₂ molecules.", "Magnetism: no moments.", "r²SCAN had relaxed the crystal to 14.87 Å³ per atom.", "Band gap (r²SCAN0): 5.88 eV, indirect, from R to Γ. The least direct gap is 6.14 eV, at Γ. On this structure r²SCAN's gap is 3.77 eV, and its least direct gap is 3.98 eV."]}, "run_times": {"this_calculation": ["r²SCAN single point, 4 runs (5 atoms): from 2 s (500 k-points) to 17 s (128 k-points, spin-polarised) on 4 vCPUs (Intel Xeon), summing to 24 s.", "r²SCAN relaxation (5 atoms, 128 k-points, 4 steps): 19 s on 4 vCPUs (Intel Xeon).", "r²SCAN0 relaxation (5 atoms, 54 k-points, 4 steps): 20 s on 16 vCPUs (Intel Xeon).", "r²SCAN single point with band energies, 2 runs (5 atoms, 128 k-points): 2 s (bands at 49 k-points) and 7 s (bands at 4 k-points) on 4 vCPUs (Intel Xeon).", "r²SCAN0 single point with band energies (5 atoms, 5×5×5 k-mesh, bands at 1 k-point): 10 s on 16 vCPUs (Intel Xeon).", "Together these used 11 vCPU-minutes."]}}